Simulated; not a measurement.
{"formula": "Fe2CoPt6", "space_group": "Fmmm", "property": "magnetic ground state among collinear orders", "method": {"name": "r²SCAN", "program": "dft", "known_error": "On metals of V to Ni other than oxides and halides in our tests, it told rightly whether a magnet has a net moment or is an antiferromagnet in 82 of 96, made strong magnets' net moments 14% too large on average, and gave moments to 13 of 22 that have no magnetic order. Its competing phases and elements may have used any of our builds. Put on one zero, their energies agreed within 0.13 meV per atom in nine of ten, but about one magnetic run in fifty ended in another state."}, "notes": ["The moments are spins alone, and a site's is that within a sphere whose radius is about 0.4 of its atom's shortest bond.", "A label such as Pt1 counts that element's sites, in the structure's order.", "The values with spin–orbit coupling rest on a further run, with no atom moved and the spins started along c. All the others leave it out.", "Moments that are too large can reverse the polarisation's sign, as they do in iron.", "In our tests r²SCAN made most magnetic metals' net moments too large, a few by over half. A weak moment can be several times too large, and even a large one may not be real."], "caution": "Some of these results are doubtful; see the notes after them.", "structure": {"cell": {"a": 3.885, "b": 11.332, "c": 11.687}, "sites": [["Fe", "8i", 0, 0, 0.3411], ["Co", "4a", 0, 0, 0], ["Pt", "8h", 0, 0.3407, 0], ["Pt", "16m", 0, 0.1554, 0.1674]], "relaxed_in": "r²SCAN", "starting_structure": "a calculated one from the Alexandria database"}, "values": {"magnetic_order": "ferromagnetic", "kind_of_order_is_decided_in_this_method": true, "net_moment_μB_per_formula_unit": 10.84, "magnetisation_T": 0.98, "site_moments_μB": {"Fe": 3.43, "Co": 2.19, "Pt1": 0.35, "Pt2": 0.35}, "spin_polarisation_at_fermi_level_percent": -27, "with_spin_orbit": {"sizes_of_spin_moments_μB": {"Fe": 3.42, "Co": 2.18, "Pt": 0.37}, "net_spin_moment_μB_per_formula_unit": 10.89}, "without_it_on_the_same_k_points": {"sizes_of_spin_moments_μB": {"Fe": 3.43, "Co": 2.19, "Pt": 0.39}, "net_spin_moment_μB_per_formula_unit": 11.03}, "list_of_orders": [{"order": "parallel spins", "energy_meV_per_magnetic_atom": 0}, {"order": "spins opposed in none of the Co–Fe pairs at 2.69 Å, none of the Fe–Fe pairs at 2.88 Å and half of the Co–Fe pairs at 5.94 Å", "energy_meV_per_magnetic_atom": 14.2}, {"order": "spins opposed in none of the Co–Fe pairs at 2.69 Å, none of the Fe–Fe pairs at 2.88 Å and all of the Co–Fe pairs at 5.94 Å", "energy_meV_per_magnetic_atom": 15.3}, {"order": "spins opposed in all of the Co–Fe pairs at 2.69 Å, none of the Fe–Fe pairs at 2.88 Å and none of the Co–Fe pairs at 5.94 Å", "energy_meV_per_magnetic_atom": 162}, {"order": "Co opposed to Fe (spins opposed in all of the Co–Fe pairs at 2.69 Å, none of the Fe–Fe pairs at 2.88 Å and all of the Co–Fe pairs at 5.94 Å)", "energy_meV_per_magnetic_atom": 199}]}, "ground_state": {"method": "r²SCAN", "program": "dft", "energy_above_hull_meV_per_atom": 0}, "notes_on_the_results": {"notes": ["By their coarse meshes of k-points, the list's energies can be several meV off.", "The polarisation is averaged over about 0.1 eV, and is negative since it favours the minority spin.", "This is the lowest state found from 15 collinear starts. The list's distances and energies, per Fe or Co atom, are from rougher runs with fewer k-points, on the structure relaxed from parallel spins. With the two compared states relaxed and with the full k-points, the best other state (spins opposed in none of the Co–Fe pairs at 2.69 Å, none of Fe–Fe at 2.88 Å and all of Co–Fe at 5.94 Å) lies 8.0 meV per Fe or Co atom higher. The list leaves out further states, from +47 up."]}}